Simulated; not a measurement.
{"formula": "CoNb2O6", "space_group": "C2/m", "property": "refractive index and optical absorption", "method": {"name": "r²SCAN+U by independent particles, moved to HSE06's gap, without excitons, local fields, phonons or spin–orbit coupling", "program": "dft", "known_error": "We have no test on magnets, and in our tests on 54 other crystals with direct gaps over 1.2 eV, it missed the refractive index measured below the gap by 3% on average."}, "notes": ["In a magnet one shift for all transitions is crude, and those within an ion's own shell, which colour many such crystals, are missing. Its magnetic order, with its orbitals, has less symmetry than the given structure, and so adds to any difference between polarisations. Domains, or warmth, would average that part out.", "The onsets share the error of HSE06's gap. In our tests on 44 magnetic insulators of 3d metals, HSE06 missed the measured gap, mostly an edge of absorption, by 0.7 eV on average, and was usually too wide.", "The remaining notes are on the crystal's structure and ground state.", "In our tests on oxides, the gap in r²SCAN with a U missed measured ones by 0.5 eV on average, and was about as often too wide as too narrow.", "r²SCAN+U can choose the wrong magnetic order, or give one to a crystal that really has none."], "values": {"refractive_index_at_long_wavelengths": 2.37, "electronic_permittivity": 5.6, "refractive_index_at_589_nm": 2.49, "refractive_index_at_589_nm_by_polarisation": {"along b": 2.31, "at 42° from c": 2.51, "at 20° from a": 2.64}, "birefringence_at_long_wavelengths": 0.281, "birefringence_at_589_nm": 0.328, "abbe_number": 14, "onset_of_direct_absorption_at_1_per_μm_eV": 3.11, "onset_above_band_gap_eV": 0.35, "onset_of_direct_absorption_at_10_per_μm_eV": 3.75, "direct_absorption_at_589_nm_per_μm": 0, "efficiency_of_an_ideal_solar_cell_0.5_μm_thick_by_direct_absorption_percent": 3.7}, "structure": {"cell": {"a": 9.055, "b": 6.736, "c": 7.344, "beta": 112.31}, "sites": [["Co", "4i", 0.3334, 0, 0.3306], ["Nb", "2a", 0, 0, 0], ["Nb", "2c", 0, 0, 0.5], ["Nb", "4i", 0.3342, 0, 0.8138], ["O", "4g", 0, 0.3057, 0], ["O", "4i", 0.0892, 0, 0.2912], ["O", "4i", 0.2209, 0, 0.02], ["O", "4i", 0.4333, 0, 0.638], ["O", "8j", 0.1676, 0.1896, 0.6605]], "relaxed_in": "r²SCAN+U (U = 2.3 eV on Co)", "starting_structure": "a calculated one from the Materials Project"}, "ground_state": {"method": "r²SCAN+U", "program": "dft", "energy_above_hull_meV_per_atom": 51, "magnetic_order": "antiferromagnetic"}, "notes_on_the_results": {"notes": ["Every transition is moved up by 0.74 eV, which makes the least direct gap 2.78 eV, as in HSE06. That is also its band gap, to within 0.02 eV.", "The transition across r²SCAN+U's least direct gap is forbidden or nearly so: its Kane energy 2|p|²/m is under 0.01 eV. The first transition at that point whose mean Kane energy is 1 eV or more lies 1.79 eV higher.", "Direct absorption that is under 1 per μm, but can still matter in a thick piece, begins at the least direct gap of 2.78 eV.", "Some polarisation reaches 1 per μm at 3.09 eV, and at 3.20 eV all of them do, a spread of 0.11 eV. The first polarisation lies at 36° from c and the last at 10° from b, 74° apart.", "Up to 10 eV, the mean ε₂, smoothed by 0.1 eV, has a peak of 7.0 at 6.0 eV.", "Sunlight (AM1.5G) offers 3.4 mA/cm² above the band gap of 2.76 eV, of which a film 500 nm thick on a mirror, with no reflection at its front, absorbs 1.7. With only the radiative loss of a perfect absorber with that gap, a film's efficiency would be 3.7%.", "The remaining notes are on the crystal's structure and ground state.", "The crystal lies 51 meV per atom above another structure of this formula, a measured one (COD 8103680) in space group Pbcn."]}, "run_times": {"this_property": ["HSE06 single point with band energies (36 atoms, 20 k-points, bands at 10 k-points, spin-polarised): 4.8 min on 16 vCPUs (Intel Xeon).", "r²SCAN+U single point with independent-particle optics (36 atoms, 96 k-points, 313 bands, k·p interpolation between the k-points, spin-polarised): 9.9 min on 16 vCPUs (Intel Xeon).", "r²SCAN+U single point with independent-particle optics (36 atoms, 96 k-points, 1 k-point for the optics, 109 empty bands, spin-polarised): 8.2 min on 16 vCPUs (Intel Xeon).", "Together these used 6.1 vCPU-hours."]}}